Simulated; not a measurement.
{"series": "On α-AlF₃(01-12) at its sixfold site, one Al atom takes 3 of an anionic ligand in exchange for the surface's halide", "what_changes": "the ligand", "about": "These values are gathered from the members' own records, and the series may have further members that aren't given here. A pair of members is compared in the methods that have both. The methods disagree on it if two put it in opposite orders, each by more than any stated margin, and it's otherwise too close to tell if one is within that margin. Signs are counted likewise. A percentage is null where the mean size is within the margin. Agreement between methods doesn't show that they're right.", "quantities": [{"quantity": "the energy to take up the last ligand from its acid, in eV", "methods_and_checks": ["A model of a step in thermal atomic layer etching. Materials and reagents are varied systematically, so this pair needn't be a known or workable etch. Each value is the energy of its equation's right side less the left, so a large positive one is a very unfavourable step. What isn't in square brackets is a gas. Each gas is the one written molecule, though some would condense or form dimers, as those of Al and Ga do strongly. Plane-wave PAW DFT, with no zero-point terms. Learned potentials proposed the structures, r²SCAN+rVV10 converged them, and any other method is a single point on those. RPBE has no dispersion term, so can put a state that dispersion binds, as it does a large adsorbed molecule, far too high. This sort missed our check against the temperatures at which chlorosilanes and TiCl₄ begin to etch fluoride powders, which tests only an order. Over 17 cases, the energy of an atom's whole removal from one flat face in r²SCAN+rVV10 put 28 of 38 like pairs (74%) in the measured order, where the mark was 75% and chance gives 50%. Those cases rest on seven slabs, and no other ligand or sort of surface was tested. With two or more ligands on the atom, one search alone can miss a far lower form. "], "members": [{"member": "Br", "note": "[Al with 2 Br] + HBr → [Al with 3 Br] + HF. With 3 Br, 1 Br lies under the surface, and no way there was calculated. So that state's energy isn't that of binding on top. By a learned potential, the surface with 3 Br on its Al atom and 3 F fewer is metastable by about 1.5 eV.", "r²SCAN+rVV10": 1.9, "HSE06-D3(BJ)": 1.53, "rev-vdW-DF2": 1.68, "RPBE": 1.52, "ωB97M-V": 1.75}, {"member": "CF₃COO", "note": "[Al with 2 CF₃COO] + CF₃COOH → [Al with 3 CF₃COO] + HF. By a learned potential, the surface with 3 CF₃COO on its Al atom and 3 F fewer is metastable by about 2.0 eV.", "r²SCAN+rVV10": 0.81, "HSE06-D3(BJ)": 1.12, "rev-vdW-DF2": 0.97, "RPBE": 2.01, "ωB97M-V": 0.77}, {"member": "CH₃", "note": "[Al with 2 CH₃] + CH₄ → [Al with 3 CH₃] + HF. With 2 CH₃, a form with a ligand on a neighbouring atom may lie lower. By a learned potential, the surface with 3 CH₃ on its Al atom and 3 F fewer is metastable by about 1.0 eV.", "r²SCAN+rVV10": 2.79, "HSE06-D3(BJ)": 2.59, "rev-vdW-DF2": 2.62, "RPBE": 2.67, "ωB97M-V": 2.77}, {"member": "CH₃COO", "note": "[Al with 2 CH₃COO] + CH₃COOH → [Al with 3 CH₃COO] + HF. By a learned potential, the surface with 3 CH₃COO on its Al atom and 3 F fewer is metastable by about 1.3 eV.", "r²SCAN+rVV10": 0.15, "HSE06-D3(BJ)": 0.21, "rev-vdW-DF2": 0.25, "RPBE": 1.07, "ωB97M-V": 0.1}, {"member": "Cl", "note": "[Al with 2 Cl] + HCl → [Al with 3 Cl] + HF. With 3 Cl, 1 Cl lies under the surface, and no way there was calculated. So that state's energy isn't that of binding on top. By a learned potential, the surface with 3 Cl on its Al atom and 3 F fewer is metastable by about 0.9 eV.", "r²SCAN+rVV10": 1.34, "HSE06-D3(BJ)": 1.06, "rev-vdW-DF2": 1.16, "RPBE": 1.05, "ωB97M-V": 1.23}, {"member": "C₂H₅", "note": "No reliable value was found."}, {"member": "H", "note": "[Al with 2 H] + H₂ → [Al with 3 H] + HF. With 2 H, a form with a ligand on a neighbouring atom may lie lower. With 3 H, a form with a ligand on a neighbouring atom may lie lower.", "r²SCAN+rVV10": 2.32, "HSE06-D3(BJ)": 2.05, "rev-vdW-DF2": 2.11, "RPBE": 1.83, "ωB97M-V": 2.24}, {"member": "HCOO", "note": "[Al with 2 HCOO] + HCOOH → [Al with 3 HCOO] + HF. By a learned potential, the surface with 2 HCOO on its Al atom and 2 F fewer is metastable by about 0.8 eV.", "r²SCAN+rVV10": 0.19, "HSE06-D3(BJ)": 0.28, "rev-vdW-DF2": 0.29, "RPBE": 0.88, "ωB97M-V": 0.16}, {"member": "I", "note": "[Al with 2 I] + HI → [Al with 3 I] + HF. By a learned potential, the surface with 3 I on its Al atom and 3 F fewer is metastable by about 2.7 eV.", "r²SCAN+rVV10": 2.25, "HSE06-D3(BJ)": 1.82, "rev-vdW-DF2": 1.94, "RPBE": 1.55, "ωB97M-V": 2.18}, {"member": "Me₂amd", "note": "[Al with 2 Me₂amd] + H(Me₂amd) → [Al with 3 Me₂amd] + HF. Me₂amd is N,N'-dimethylacetamidinate. By a learned potential, the surface with 2 Me₂amd on its Al atom and 2 F fewer is metastable by about 2.3 eV.", "r²SCAN+rVV10": 1.37, "HSE06-D3(BJ)": 1.17, "rev-vdW-DF2": 1.23, "ωB97M-V": 1.33}, {"member": "NH₂", "note": "[Al with 2 NH₂] + NH₃ → [Al with 3 NH₂] + HF. With 2 NH₂, 1 of the surface's own F has gone to a new site, and that state's energy includes this, on which the methods can differ much.", "r²SCAN+rVV10": 0.85, "HSE06-D3(BJ)": 0.75, "rev-vdW-DF2": 0.78, "RPBE": 1.04, "ωB97M-V": 0.79}, {"member": "NMe₂", "note": "[Al with 2 NMe₂] + HNMe₂ → [Al with 3 NMe₂] + HF. With 3 NMe₂, the Al atom has moved 3.2 Å from its site, and is already partly removed. NMe₂ is dimethylamide. By a learned potential, the surface with 2 NMe₂ on its Al atom and 2 F fewer is metastable by about 1.3 eV.", "r²SCAN+rVV10": 1.3, "HSE06-D3(BJ)": 1.0, "rev-vdW-DF2": 0.96, "RPBE": 0.7, "ωB97M-V": 1.16}, {"member": "OH", "note": "[Al with 2 OH] + H₂O → [Al with 3 OH] + HF. With 3 OH, 1 of the surface's own F has gone to a new site, and that state's energy includes this, on which the methods can differ much.", "r²SCAN+rVV10": 0.15, "HSE06-D3(BJ)": 0.18, "rev-vdW-DF2": 0.13, "RPBE": 0.37, "ωB97M-V": 0.16}, {"member": "OiPr", "note": "[Al with 2 OiPr] + iPrOH → [Al with 3 OiPr] + HF. With 3 OiPr, the Al atom has moved 3.1 Å from its site, and is already partly removed. OiPr is isopropoxide. By a learned potential, the surface with 3 OiPr on its Al atom and 3 F fewer is metastable by about 0.8 eV.", "r²SCAN+rVV10": 1.14, "HSE06-D3(BJ)": 0.86, "rev-vdW-DF2": 0.79, "RPBE": 0.45, "ωB97M-V": 0.95}, {"member": "SCH₃", "note": "[Al with 2 SCH₃] + CH₃SH → [Al with 3 SCH₃] + HF. By a learned potential, the surface with 3 SCH₃ on its Al atom and 3 F fewer is metastable by about 1.1 eV.", "r²SCAN+rVV10": 1.97, "HSE06-D3(BJ)": 1.68, "rev-vdW-DF2": 1.74, "RPBE": 1.81, "ωB97M-V": 1.93}, {"member": "acac", "note": "[Al with 2 acac] + Hacac → [Al with 3 acac] + HF. acac is acetylacetonate. By a learned potential, the surface with 3 acac on its Al atom and 3 F fewer is metastable by about 1.8 eV. Its own record lists a doubt.", "r²SCAN+rVV10": 0.87, "HSE06-D3(BJ)": 0.68, "rev-vdW-DF2": 0.83, "RPBE": 1.19, "ωB97M-V": 0.78}, {"member": "acnac", "note": "[Al with 2 acnac] + Hacnac → [Al with 3 acnac] + HF. With 3 acnac, the Al atom has moved 2.1 Å from its site, and is already partly removed. acnac is 4-iminopent-2-en-2-olate. By a learned potential, the surface with 3 acnac on its Al atom and 3 F fewer is metastable by about 1.8 eV. Its own record lists a doubt.", "r²SCAN+rVV10": 1.47, "HSE06-D3(BJ)": 1.29, "rev-vdW-DF2": 1.45, "RPBE": 2.09, "ωB97M-V": 1.34}, {"member": "dmae", "note": "[Al with 2 dmae] + Hdmae → [Al with 3 dmae] + HF. With 2 dmae, 1 of the surface's own F has gone to a new site, and that state's energy includes this, on which the methods can differ much. With 3 dmae, 1 of the surface's own F has gone to a new site, and that state's energy includes this, on which the methods can differ much. dmae is 2-dimethylaminoethoxide. By a learned potential, the surface with 3 dmae on its Al atom and 3 F fewer is metastable by about 0.6 eV.", "r²SCAN+rVV10": 0.56, "HSE06-D3(BJ)": 0.55, "rev-vdW-DF2": 0.64, "RPBE": 1.71, "ωB97M-V": 0.47}, {"member": "hfac", "note": "[Al with 2 hfac] + Hhfac → [Al with 3 hfac] + HF. With 3 hfac, the Al atom has moved 2.0 Å from its site, and is already partly removed. hfac is hexafluoroacetylacetonate. By a learned potential, the surface with 3 hfac on its Al atom and 3 F fewer is metastable by about 2.2 eV. Its own record lists a doubt.", "r²SCAN+rVV10": 1.12, "HSE06-D3(BJ)": 1.16, "rev-vdW-DF2": 1.21, "RPBE": 1.93, "ωB97M-V": 1.01}, {"member": "tfac", "note": "[Al with 2 tfac] + Htfac → [Al with 3 tfac] + HF. With 3 tfac, the Al atom has moved 2.1 Å from its site, and is already partly removed. tfac is trifluoroacetylacetonate. By a learned potential, the surface with 3 tfac on its Al atom and 3 F fewer is metastable by about 1.5 eV. Its own record lists a doubt.", "r²SCAN+rVV10": 1.03, "HSE06-D3(BJ)": 0.85, "rev-vdW-DF2": 0.97, "RPBE": 1.37, "ωB97M-V": 0.88}]}, {"quantity": "the energy for the atom to leave with its ligands, in eV", "methods_and_checks": ["A model of a step in thermal atomic layer etching. Materials and reagents are varied systematically, so this pair needn't be a known or workable etch. Each value is the energy of its equation's right side less the left, so a large positive one is a very unfavourable step. What isn't in square brackets is a gas. Each gas is the one written molecule, though some would condense or form dimers, as those of Al and Ga do strongly. Plane-wave PAW DFT, with no zero-point terms. Learned potentials proposed the structures, r²SCAN+rVV10 converged them, and any other method is a single point on those. RPBE has no dispersion term, so can put a state that dispersion binds, as it does a large adsorbed molecule, far too high. This sort missed our check against the temperatures at which chlorosilanes and TiCl₄ begin to etch fluoride powders, which tests only an order. Over 17 cases, the energy of an atom's whole removal from one flat face in r²SCAN+rVV10 put 28 of 38 like pairs (74%) in the measured order, where the mark was 75% and chance gives 50%. Those cases rest on seven slabs, and no other ligand or sort of surface was tested. With two or more ligands on the atom, one search alone can miss a far lower form. "], "members": [{"member": "Br", "note": "[Al with 3 Br] → [vacancy] + AlBr₃. With 3 Br, 1 Br lies under the surface, and no way there was calculated. So that state's energy isn't that of binding on top. By a learned potential, the surface with 3 Br on its Al atom and 3 F fewer is metastable by about 1.5 eV. In r²SCAN+rVV10 the vacancy can heal by 0.8 eV.", "r²SCAN+rVV10": 3.24, "HSE06-D3(BJ)": 3.16, "rev-vdW-DF2": 2.58, "RPBE": 0.69, "ωB97M-V": 3.25}, {"member": "CF₃COO", "note": "[Al with 3 CF₃COO] → [vacancy] + Al(CF₃COO)₃. By a learned potential, the surface with 3 CF₃COO on its Al atom and 3 F fewer is metastable by about 2.0 eV. In r²SCAN+rVV10 the vacancy can heal by 0.8 eV.", "r²SCAN+rVV10": 6.03, "HSE06-D3(BJ)": 5.03, "rev-vdW-DF2": 4.77, "RPBE": 1.19, "ωB97M-V": 5.88}, {"member": "CH₃", "note": "[Al with 3 CH₃] → [vacancy] + Al(CH₃)₃. By a learned potential, the surface with 3 CH₃ on its Al atom and 3 F fewer is metastable by about 1.0 eV. In r²SCAN+rVV10 the vacancy can heal by 0.8 eV.", "r²SCAN+rVV10": 3.58, "HSE06-D3(BJ)": 3.34, "rev-vdW-DF2": 2.97, "RPBE": 1.34, "ωB97M-V": 3.38}, {"member": "CH₃COO", "note": "[Al with 3 CH₃COO] → [vacancy] + Al(CH₃COO)₃. By a learned potential, the surface with 3 CH₃COO on its Al atom and 3 F fewer is metastable by about 1.3 eV. In r²SCAN+rVV10 the vacancy can heal by 0.8 eV.", "r²SCAN+rVV10": 6.86, "HSE06-D3(BJ)": 6.23, "rev-vdW-DF2": 5.75, "RPBE": 2.54, "ωB97M-V": 6.74}, {"member": "Cl", "note": "[Al with 3 Cl] → [vacancy] + AlCl₃. With 3 Cl, 1 Cl lies under the surface, and no way there was calculated. So that state's energy isn't that of binding on top. By a learned potential, the surface with 3 Cl on its Al atom and 3 F fewer is metastable by about 0.9 eV. In r²SCAN+rVV10 the vacancy can heal by 0.8 eV.", "r²SCAN+rVV10": 3.85, "HSE06-D3(BJ)": 3.65, "rev-vdW-DF2": 3.16, "RPBE": 1.31, "ωB97M-V": 3.79}, {"member": "C₂H₅", "note": "No reliable value was found."}, {"member": "H", "note": "[Al with 3 H] → [vacancy] + AlH₃. With 3 H, a form with a ligand on a neighbouring atom may lie lower. In r²SCAN+rVV10 the vacancy can heal by 0.8 eV.", "r²SCAN+rVV10": 4.45, "HSE06-D3(BJ)": 4.23, "rev-vdW-DF2": 3.87, "RPBE": 2.79, "ωB97M-V": 4.23}, {"member": "HCOO", "note": "[Al with 3 HCOO] → [vacancy] + Al(HCOO)₃. By a learned potential, the surface with 3 HCOO on its Al atom and 3 F fewer is metastable by about 0.8 eV. In r²SCAN+rVV10 the vacancy can heal by 0.8 eV.", "r²SCAN+rVV10": 6.7, "HSE06-D3(BJ)": 6.07, "rev-vdW-DF2": 5.61, "RPBE": 2.85, "ωB97M-V": 6.56}, {"member": "I", "note": "[Al with 3 I] → [vacancy] + AlI₃. By a learned potential, the surface with 3 I on its Al atom and 3 F fewer is metastable by about 2.7 eV. In r²SCAN+rVV10 the vacancy can heal by 0.8 eV.", "r²SCAN+rVV10": 2.85, "HSE06-D3(BJ)": 2.87, "rev-vdW-DF2": 2.29, "RPBE": 0.48, "ωB97M-V": 2.82}, {"member": "Me₂amd", "note": "[Al with 3 Me₂amd] → [vacancy] + Al(Me₂amd)₃. By a learned potential, the surface with 3 Me₂amd on its Al atom and 3 F fewer is metastable by about 1.4 eV. In r²SCAN+rVV10 the vacancy can heal by 0.8 eV.", "r²SCAN+rVV10": 4.76, "HSE06-D3(BJ)": 4.16, "rev-vdW-DF2": 3.76, "ωB97M-V": 4.81}, {"member": "NH₂", "note": "[Al with 3 NH₂] → [vacancy] + Al(NH₂)₃. In r²SCAN+rVV10 the vacancy can heal by 0.8 eV.", "r²SCAN+rVV10": 6.9, "HSE06-D3(BJ)": 6.55, "rev-vdW-DF2": 6.07, "RPBE": 4.02, "ωB97M-V": 6.7}, {"member": "NMe₂", "note": "[Al with 3 NMe₂] → [vacancy] + Al(NMe₂)₃. With 3 NMe₂, the Al atom has moved 3.2 Å from its site, and is already partly removed. In r²SCAN+rVV10 the vacancy can heal by 0.8 eV.", "r²SCAN+rVV10": 5.14, "HSE06-D3(BJ)": 4.82, "rev-vdW-DF2": 4.45, "RPBE": 2.09, "ωB97M-V": 5.12}, {"member": "OH", "note": "[Al with 3 OH] → [vacancy] + Al(OH)₃. With 3 OH, 1 of the surface's own F has gone to a new site, and that state's energy includes this, on which the methods can differ much. In r²SCAN+rVV10 the vacancy can heal by 0.8 eV.", "r²SCAN+rVV10": 6.83, "HSE06-D3(BJ)": 6.35, "rev-vdW-DF2": 5.94, "RPBE": 4.02, "ωB97M-V": 6.61}, {"member": "OiPr", "note": "[Al with 3 OiPr] → [vacancy] + Al(OiPr)₃. With 3 OiPr, the Al atom has moved 3.1 Å from its site, and is already partly removed. By a learned potential, the surface with 3 OiPr on its Al atom and 3 F fewer is metastable by about 0.8 eV. In r²SCAN+rVV10 the vacancy can heal by 0.8 eV.", "r²SCAN+rVV10": 5.76, "HSE06-D3(BJ)": 5.42, "rev-vdW-DF2": 5.03, "RPBE": 2.71, "ωB97M-V": 5.7}, {"member": "SCH₃", "note": "[Al with 3 SCH₃] → [vacancy] + Al(SCH₃)₃. By a learned potential, the surface with 3 SCH₃ on its Al atom and 3 F fewer is metastable by about 1.1 eV. In r²SCAN+rVV10 the vacancy can heal by 0.8 eV.", "r²SCAN+rVV10": 4.55, "HSE06-D3(BJ)": 4.4, "rev-vdW-DF2": 3.85, "RPBE": 1.45, "ωB97M-V": 4.43}, {"member": "acac", "note": "[Al with 3 acac] → [vacancy] + Al(acac)₃. By a learned potential, the surface with 3 acac on its Al atom and 3 F fewer is metastable by about 1.8 eV. In r²SCAN+rVV10 the vacancy can heal by 0.8 eV. Its own record lists a doubt.", "r²SCAN+rVV10": 5.01, "HSE06-D3(BJ)": 4.57, "rev-vdW-DF2": 4.02, "RPBE": 0.51, "ωB97M-V": 4.98}, {"member": "acnac", "note": "[Al with 3 acnac] → [vacancy] + Al(acnac)₃. With 3 acnac, the Al atom has moved 2.1 Å from its site, and is already partly removed. By a learned potential, the surface with 3 acnac on its Al atom and 3 F fewer is metastable by about 1.8 eV. In r²SCAN+rVV10 the vacancy can heal by 0.8 eV. Its own record lists a doubt.", "r²SCAN+rVV10": 4.94, "HSE06-D3(BJ)": 4.53, "rev-vdW-DF2": 3.96, "RPBE": 0.25, "ωB97M-V": 4.97}, {"member": "dmae", "note": "[Al with 3 dmae] → [vacancy] + Al(dmae)₃. With 3 dmae, 1 of the surface's own F has gone to a new site, and that state's energy includes this, on which the methods can differ much. By a learned potential, the surface with 3 dmae on its Al atom and 3 F fewer is metastable by about 0.6 eV. In r²SCAN+rVV10 the vacancy can heal by 0.8 eV.", "r²SCAN+rVV10": 6.53, "HSE06-D3(BJ)": 5.86, "rev-vdW-DF2": 5.34, "RPBE": 1.23, "ωB97M-V": 6.49}, {"member": "hfac", "note": "[Al with 3 hfac] → [vacancy] + Al(hfac)₃. With 3 hfac, the Al atom has moved 2.0 Å from its site, and is already partly removed. By a learned potential, the surface with 3 hfac on its Al atom and 3 F fewer is metastable by about 2.2 eV. In r²SCAN+rVV10 the vacancy can heal by 0.8 eV. Its own record lists a doubt.", "r²SCAN+rVV10": 4.25, "HSE06-D3(BJ)": 3.15, "rev-vdW-DF2": 2.88, "RPBE": -1.38, "ωB97M-V": 4.04}, {"member": "tfac", "note": "[Al with 3 tfac] → [vacancy] + Al(tfac)₃. With 3 tfac, the Al atom has moved 2.1 Å from its site, and is already partly removed. By a learned potential, the surface with 3 tfac on its Al atom and 3 F fewer is metastable by about 1.5 eV. In r²SCAN+rVV10 the vacancy can heal by 0.8 eV. Its own record lists a doubt.", "r²SCAN+rVV10": 4.83, "HSE06-D3(BJ)": 4.05, "rev-vdW-DF2": 3.64, "ωB97M-V": 4.7}]}, {"quantity": "the energy of the whole removal from this site, in eV", "methods_and_checks": ["A model of a step in thermal atomic layer etching. Materials and reagents are varied systematically, so this pair needn't be a known or workable etch. Each value is the energy of its equation's right side less the left, so a large positive one is a very unfavourable step. What isn't in square brackets is a gas. Each gas is the one written molecule, though some would condense or form dimers, as those of Al and Ga do strongly. Plane-wave PAW DFT, with no zero-point terms. Learned potentials proposed the structures, r²SCAN+rVV10 converged them, and any other method is a single point on those. RPBE has no dispersion term, so can put a state that dispersion binds, as it does a large adsorbed molecule, far too high. This sort missed our check against the temperatures at which chlorosilanes and TiCl₄ begin to etch fluoride powders, which tests only an order. Over 17 cases, the energy of an atom's whole removal from one flat face in r²SCAN+rVV10 put 28 of 38 like pairs (74%) in the measured order, where the mark was 75% and chance gives 50%. Those cases rest on seven slabs, and no other ligand or sort of surface was tested. With two or more ligands on the atom, one search alone can miss a far lower form. "], "members": [{"member": "Br", "note": "[surface] + 3 HBr → [vacancy] + AlBr₃ + 3 HF. In r²SCAN+rVV10 the vacancy can heal by 0.8 eV.", "r²SCAN+rVV10": 6.43, "HSE06-D3(BJ)": 5.69, "rev-vdW-DF2": 5.54, "RPBE": 3.91, "ωB97M-V": 6.18}, {"member": "CF₃COO", "note": "[surface] + 3 CF₃COOH → [vacancy] + Al(CF₃COO)₃ + 3 HF. In r²SCAN+rVV10 the vacancy can heal by 0.8 eV.", "r²SCAN+rVV10": 5.68, "HSE06-D3(BJ)": 5.26, "rev-vdW-DF2": 4.93, "RPBE": 3.79, "ωB97M-V": 5.48}, {"member": "CH₃", "note": "[surface] + 3 CH₄ → [vacancy] + Al(CH₃)₃ + 3 HF. In r²SCAN+rVV10 the vacancy can heal by 0.8 eV.", "r²SCAN+rVV10": 11.73, "HSE06-D3(BJ)": 10.88, "rev-vdW-DF2": 10.54, "RPBE": 8.93, "ωB97M-V": 11.31}, {"member": "CH₃COO", "note": "[surface] + 3 CH₃COOH → [vacancy] + Al(CH₃COO)₃ + 3 HF. In r²SCAN+rVV10 the vacancy can heal by 0.8 eV.", "r²SCAN+rVV10": 5.32, "HSE06-D3(BJ)": 4.89, "rev-vdW-DF2": 4.59, "RPBE": 3.49, "ωB97M-V": 5.1}, {"member": "Cl", "note": "[surface] + 3 HCl → [vacancy] + AlCl₃ + 3 HF. In r²SCAN+rVV10 the vacancy can heal by 0.8 eV.", "r²SCAN+rVV10": 6.43, "HSE06-D3(BJ)": 5.77, "rev-vdW-DF2": 5.53, "RPBE": 3.94, "ωB97M-V": 6.18}, {"member": "C₂H₅", "note": "[surface] + 3 C₂H₆ → [vacancy] + Al(C₂H₅)₃ + 3 HF. In r²SCAN+rVV10 the vacancy can heal by 0.8 eV.", "r²SCAN+rVV10": 12.03, "HSE06-D3(BJ)": 11.17, "rev-vdW-DF2": 10.8, "RPBE": 9.31, "ωB97M-V": 11.6}, {"member": "H", "note": "[surface] + 3 H₂ → [vacancy] + AlH₃ + 3 HF. In r²SCAN+rVV10 the vacancy can heal by 0.8 eV.", "r²SCAN+rVV10": 11.1, "HSE06-D3(BJ)": 10.12, "rev-vdW-DF2": 9.92, "RPBE": 8.12, "ωB97M-V": 10.57}, {"member": "HCOO", "note": "[surface] + 3 HCOOH → [vacancy] + Al(HCOO)₃ + 3 HF. In r²SCAN+rVV10 the vacancy can heal by 0.8 eV.", "r²SCAN+rVV10": 5.55, "HSE06-D3(BJ)": 5.15, "rev-vdW-DF2": 4.83, "RPBE": 3.7, "ωB97M-V": 5.34}, {"member": "I", "note": "[surface] + 3 HI → [vacancy] + AlI₃ + 3 HF. In r²SCAN+rVV10 the vacancy can heal by 0.8 eV.", "r²SCAN+rVV10": 6.72, "HSE06-D3(BJ)": 5.86, "rev-vdW-DF2": 5.82, "RPBE": 4.15, "ωB97M-V": 6.49}, {"member": "Me₂amd", "note": "[surface] + 3 H(Me₂amd) → [vacancy] + Al(Me₂amd)₃ + 3 HF. In r²SCAN+rVV10 the vacancy can heal by 0.8 eV.", "r²SCAN+rVV10": 6.7, "HSE06-D3(BJ)": 6.03, "rev-vdW-DF2": 5.74, "RPBE": 4.87, "ωB97M-V": 6.47}, {"member": "NH₂", "note": "[surface] + 3 NH₃ → [vacancy] + Al(NH₂)₃ + 3 HF. In r²SCAN+rVV10 the vacancy can heal by 0.8 eV.", "r²SCAN+rVV10": 8.82, "HSE06-D3(BJ)": 8.16, "rev-vdW-DF2": 7.77, "RPBE": 6.33, "ωB97M-V": 8.46}, {"member": "NMe₂", "note": "[surface] + 3 HNMe₂ → [vacancy] + Al(NMe₂)₃ + 3 HF. In r²SCAN+rVV10 the vacancy can heal by 0.8 eV.", "r²SCAN+rVV10": 8.94, "HSE06-D3(BJ)": 8.28, "rev-vdW-DF2": 7.83, "RPBE": 6.71, "ωB97M-V": 8.6}, {"member": "OH", "note": "[surface] + 3 H₂O → [vacancy] + Al(OH)₃ + 3 HF. In r²SCAN+rVV10 the vacancy can heal by 0.8 eV.", "r²SCAN+rVV10": 7.21, "HSE06-D3(BJ)": 6.68, "rev-vdW-DF2": 6.22, "RPBE": 4.79, "ωB97M-V": 6.92}, {"member": "OiPr", "note": "[surface] + 3 iPrOH → [vacancy] + Al(OiPr)₃ + 3 HF. In r²SCAN+rVV10 the vacancy can heal by 0.8 eV.", "r²SCAN+rVV10": 7.25, "HSE06-D3(BJ)": 6.69, "rev-vdW-DF2": 6.24, "RPBE": 5.07, "ωB97M-V": 6.94}, {"member": "SCH₃", "note": "[surface] + 3 CH₃SH → [vacancy] + Al(SCH₃)₃ + 3 HF. In r²SCAN+rVV10 the vacancy can heal by 0.8 eV.", "r²SCAN+rVV10": 8.03, "HSE06-D3(BJ)": 7.25, "rev-vdW-DF2": 7.02, "RPBE": 5.54, "ωB97M-V": 7.82}, {"member": "acac", "note": "[surface] + 3 Hacac → [vacancy] + Al(acac)₃ + 3 HF. In r²SCAN+rVV10 the vacancy can heal by 0.8 eV. Its own record lists a doubt.", "r²SCAN+rVV10": 4.54, "HSE06-D3(BJ)": 4.13, "rev-vdW-DF2": 3.91, "RPBE": 3.11, "ωB97M-V": 4.18}, {"member": "acnac", "note": "[surface] + 3 Hacnac → [vacancy] + Al(acnac)₃ + 3 HF. In r²SCAN+rVV10 the vacancy can heal by 0.8 eV. Its own record lists a doubt.", "r²SCAN+rVV10": 5.33, "HSE06-D3(BJ)": 4.85, "rev-vdW-DF2": 4.62, "RPBE": 3.88, "ωB97M-V": 5.02}, {"member": "dmae", "note": "[surface] + 3 Hdmae → [vacancy] + Al(dmae)₃ + 3 HF. In r²SCAN+rVV10 the vacancy can heal by 0.8 eV.", "r²SCAN+rVV10": 5.53, "HSE06-D3(BJ)": 5.1, "rev-vdW-DF2": 4.73, "RPBE": 4.27, "ωB97M-V": 5.22}, {"member": "hfac", "note": "[surface] + 3 Hhfac → [vacancy] + Al(hfac)₃ + 3 HF. In r²SCAN+rVV10 the vacancy can heal by 0.8 eV. Its own record lists a doubt.", "r²SCAN+rVV10": 4.21, "HSE06-D3(BJ)": 3.84, "rev-vdW-DF2": 3.59, "RPBE": 2.86, "ωB97M-V": 3.93}, {"member": "tfac", "note": "[surface] + 3 Htfac → [vacancy] + Al(tfac)₃ + 3 HF. In r²SCAN+rVV10 the vacancy can heal by 0.8 eV. Its own record lists a doubt.", "r²SCAN+rVV10": 4.4, "HSE06-D3(BJ)": 4.0, "rev-vdW-DF2": 3.79, "RPBE": 3.07, "ωB97M-V": 4.02}], "agreement": {"margin": 0.03, "all methods but RPBE": {"on_each_member's_sign": {"agree": 20, "disagree": 0}, "on_each_pair's_order": {"agree": 185, "disagree": 1, "too_close_to_tell": 4}}, "all methods": {"on_each_member's_sign": {"agree": 20, "disagree": 0}, "on_each_pair's_order": {"agree": 177, "disagree": 10, "too_close_to_tell": 3}}, "HSE06-D3(BJ) against r²SCAN+rVV10": {"on_each_member's_sign": {"agree": 20, "disagree": 0}, "on_each_pair's_order": {"agree": 185, "disagree": 0, "too_close_to_tell": 5}, "mean_difference": -0.607, "mean_absolute_difference_as_percent_of_the_mean_size": 8.6, "mean_absolute_difference_in_changes_between_members_as_percent_of_their_mean_size": 8.4}, "rev-vdW-DF2 against r²SCAN+rVV10": {"on_each_member's_sign": {"agree": 20, "disagree": 0}, "on_each_pair's_order": {"agree": 185, "disagree": 0, "too_close_to_tell": 5}, "mean_difference": -0.899, "mean_absolute_difference_as_percent_of_the_mean_size": 12.7, "mean_absolute_difference_in_changes_between_members_as_percent_of_their_mean_size": 8.8}, "ωB97M-V against r²SCAN+rVV10": {"on_each_member's_sign": {"agree": 20, "disagree": 0}, "on_each_pair's_order": {"agree": 185, "disagree": 0, "too_close_to_tell": 5}, "mean_difference": -0.306, "mean_absolute_difference_as_percent_of_the_mean_size": 4.3, "mean_absolute_difference_in_changes_between_members_as_percent_of_their_mean_size": 3.8}, "RPBE against r²SCAN+rVV10": {"on_each_member's_sign": {"agree": 20, "disagree": 0}, "on_each_pair's_order": {"agree": 178, "disagree": 7, "too_close_to_tell": 5}, "mean_difference": -2.11, "mean_absolute_difference_as_percent_of_the_mean_size": 29.7, "mean_absolute_difference_in_changes_between_members_as_percent_of_their_mean_size": 24.0}}}, {"quantity": "the energy of the whole removal from the bulk crystal, in eV", "methods_and_checks": ["A model of a step in thermal atomic layer etching. Materials and reagents are varied systematically, so this pair needn't be a known or workable etch. Each value is the energy of its equation's right side less the left, so a large positive one is a very unfavourable step. What isn't in square brackets is a gas. Each gas is the one written molecule, though some would condense or form dimers, as those of Al and Ga do strongly. Plane-wave PAW DFT, with no zero-point terms. Learned potentials proposed the structures, r²SCAN+rVV10 converged them, and any other method is a single point on those. RPBE has no dispersion term, so can put a state that dispersion binds, as it does a large adsorbed molecule, far too high. This sort missed our check against the temperatures at which chlorosilanes and TiCl₄ begin to etch fluoride powders, which tests only an order. Over 17 cases, the energy of an atom's whole removal from one flat face in r²SCAN+rVV10 put 28 of 38 like pairs (74%) in the measured order, where the mark was 75% and chance gives 50%. Those cases rest on seven slabs, and no other ligand or sort of surface was tested. With two or more ligands on the atom, one search alone can miss a far lower form. "], "members": [{"member": "Br", "note": "[Al's share of the crystal] + 3 HBr → AlBr₃ + 3 HF.", "r²SCAN+rVV10": 4.1, "HSE06-D3(BJ)": 3.52, "rev-vdW-DF2": 3.56, "RPBE": 2.4, "ωB97M-V": 3.91}, {"member": "CF₃COO", "note": "[Al's share of the crystal] + 3 CF₃COOH → Al(CF₃COO)₃ + 3 HF.", "r²SCAN+rVV10": 3.35, "HSE06-D3(BJ)": 3.1, "rev-vdW-DF2": 2.95, "RPBE": 2.29, "ωB97M-V": 3.21}, {"member": "CH₃", "note": "[Al's share of the crystal] + 3 CH₄ → Al(CH₃)₃ + 3 HF.", "r²SCAN+rVV10": 9.4, "HSE06-D3(BJ)": 8.71, "rev-vdW-DF2": 8.56, "RPBE": 7.42, "ωB97M-V": 9.04}, {"member": "CH₃COO", "note": "[Al's share of the crystal] + 3 CH₃COOH → Al(CH₃COO)₃ + 3 HF.", "r²SCAN+rVV10": 2.99, "HSE06-D3(BJ)": 2.73, "rev-vdW-DF2": 2.6, "RPBE": 1.98, "ωB97M-V": 2.83}, {"member": "Cl", "note": "[Al's share of the crystal] + 3 HCl → AlCl₃ + 3 HF.", "r²SCAN+rVV10": 4.1, "HSE06-D3(BJ)": 3.6, "rev-vdW-DF2": 3.55, "RPBE": 2.43, "ωB97M-V": 3.91}, {"member": "C₂H₅", "note": "[Al's share of the crystal] + 3 C₂H₆ → Al(C₂H₅)₃ + 3 HF.", "r²SCAN+rVV10": 9.7, "HSE06-D3(BJ)": 9.01, "rev-vdW-DF2": 8.82, "RPBE": 7.81, "ωB97M-V": 9.33}, {"member": "H", "note": "[Al's share of the crystal] + 3 H₂ → AlH₃ + 3 HF.", "r²SCAN+rVV10": 8.78, "HSE06-D3(BJ)": 7.95, "rev-vdW-DF2": 7.94, "RPBE": 6.61, "ωB97M-V": 8.31}, {"member": "HCOO", "note": "[Al's share of the crystal] + 3 HCOOH → Al(HCOO)₃ + 3 HF.", "r²SCAN+rVV10": 3.22, "HSE06-D3(BJ)": 2.98, "rev-vdW-DF2": 2.85, "RPBE": 2.19, "ωB97M-V": 3.07}, {"member": "I", "note": "[Al's share of the crystal] + 3 HI → AlI₃ + 3 HF.", "r²SCAN+rVV10": 4.39, "HSE06-D3(BJ)": 3.7, "rev-vdW-DF2": 3.84, "RPBE": 2.64, "ωB97M-V": 4.22}, {"member": "Me₂amd", "note": "[Al's share of the crystal] + 3 H(Me₂amd) → Al(Me₂amd)₃ + 3 HF.", "r²SCAN+rVV10": 4.37, "HSE06-D3(BJ)": 3.87, "rev-vdW-DF2": 3.76, "RPBE": 3.36, "ωB97M-V": 4.2}, {"member": "NH₂", "note": "[Al's share of the crystal] + 3 NH₃ → Al(NH₂)₃ + 3 HF.", "r²SCAN+rVV10": 6.49, "HSE06-D3(BJ)": 6.0, "rev-vdW-DF2": 5.78, "RPBE": 4.82, "ωB97M-V": 6.19}, {"member": "NMe₂", "note": "[Al's share of the crystal] + 3 HNMe₂ → Al(NMe₂)₃ + 3 HF.", "r²SCAN+rVV10": 6.61, "HSE06-D3(BJ)": 6.12, "rev-vdW-DF2": 5.85, "RPBE": 5.2, "ωB97M-V": 6.34}, {"member": "OH", "note": "[Al's share of the crystal] + 3 H₂O → Al(OH)₃ + 3 HF.", "r²SCAN+rVV10": 4.88, "HSE06-D3(BJ)": 4.52, "rev-vdW-DF2": 4.24, "RPBE": 3.28, "ωB97M-V": 4.65}, {"member": "OiPr", "note": "[Al's share of the crystal] + 3 iPrOH → Al(OiPr)₃ + 3 HF.", "r²SCAN+rVV10": 4.92, "HSE06-D3(BJ)": 4.52, "rev-vdW-DF2": 4.25, "RPBE": 3.57, "ωB97M-V": 4.67}, {"member": "SCH₃", "note": "[Al's share of the crystal] + 3 CH₃SH → Al(SCH₃)₃ + 3 HF.", "r²SCAN+rVV10": 5.7, "HSE06-D3(BJ)": 5.09, "rev-vdW-DF2": 5.04, "RPBE": 4.04, "ωB97M-V": 5.55}, {"member": "acac", "note": "[Al's share of the crystal] + 3 Hacac → Al(acac)₃ + 3 HF. Its own record lists a doubt.", "r²SCAN+rVV10": 2.22, "HSE06-D3(BJ)": 1.96, "rev-vdW-DF2": 1.93, "RPBE": 1.61, "ωB97M-V": 1.91}, {"member": "acnac", "note": "[Al's share of the crystal] + 3 Hacnac → Al(acnac)₃ + 3 HF. Its own record lists a doubt.", "r²SCAN+rVV10": 3.0, "HSE06-D3(BJ)": 2.68, "rev-vdW-DF2": 2.64, "RPBE": 2.38, "ωB97M-V": 2.76}, {"member": "dmae", "note": "[Al's share of the crystal] + 3 Hdmae → Al(dmae)₃ + 3 HF.", "r²SCAN+rVV10": 3.2, "HSE06-D3(BJ)": 2.94, "rev-vdW-DF2": 2.74, "RPBE": 2.77, "ωB97M-V": 2.95}, {"member": "hfac", "note": "[Al's share of the crystal] + 3 Hhfac → Al(hfac)₃ + 3 HF. Its own record lists a doubt.", "r²SCAN+rVV10": 1.88, "rev-vdW-DF2": 1.61, "RPBE": 1.35}, {"member": "tfac", "note": "[Al's share of the crystal] + 3 Htfac → Al(tfac)₃ + 3 HF. Its own record lists a doubt.", "r²SCAN+rVV10": 2.07, "HSE06-D3(BJ)": 1.84, "rev-vdW-DF2": 1.81, "RPBE": 1.56, "ωB97M-V": 1.76}]}]}